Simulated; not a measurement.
{"formula": "RbCu2VS4", "space_group": "Ama2", "property": "relaxed structure and ground state", "method": {"name": "rVV10", "program": "VASP 6.6.1", "in_general": "The crystal is relaxed with density functional theory in VASP, a plane-wave PAW code, using rVV10, a nonlocal van der Waals functional, with spin. DFT starts from a learned potential's guess (PET-MAD or PET-OMat) where that lies near the starting structure, and from the starting structure too where the guess goes far. A few collinear magnetic orders are tried wherever a moment survives, and the relaxation keeps the starting symmetry unless such an order lowers it. All this is at 0 K, for perfectly ordered crystals, without zero-point energy, spin–orbit coupling or a Hubbard U. VASP gives the energies, forces and stresses, and our own optimiser moves the atoms and the cell, with the stress corrected for the finite cutoff."}, "structure": {"cell": {"a": 7.377, "b": 18.129, "c": 5.438}, "sites": [["Rb", "4b", 0.25, 0.1818, 0], ["Cu", "4a", 0, 0, 0.2673], ["Cu", "4b", 0.25, 0.3918, 0.246], ["V", "4b", 0.25, 0.3901, 0.7466], ["S", "4b", 0.25, 0.2927, 0.512], ["S", "4b", 0.25, 0.492, 0.5104], ["S", "8c", 0.0046, 0.3901, 0.9813]], "relaxed_in": "rVV10", "starting_structure": "a measured one from the Crystallography Open Database", "before_relaxation": {"space_group": "Ama2", "cell": {"a": 7.382, "b": 18.187, "c": 5.413}, "sites": [["Rb", "4b", 0.25, 0.1822, 0], ["Cu", "4a", 0, 0, 0.2703], ["Cu", "4b", 0.25, 0.3943, 0.2479], ["V", "4b", 0.25, 0.3911, 0.7486], ["S", "4b", 0.25, 0.296, 0.5118], ["S", "4b", 0.25, 0.4924, 0.5159], ["S", "8c", 0.0076, 0.3908, 0.9807]]}}, "values": {"volume_Å3_per_atom": 22.73, "density_g_per_cm3": 3.58, "formation_energy_eV_per_atom": -0.864, "band_gap_eV": 1.04, "least_direct_gap_eV": 1.16, "magnetic_order": "none"}, "measured": ["Measured at an unlisted temperature: a = 7.382 Å, b = 18.187 Å and c = 5.413 Å (Tillinski et al., Acta Crystallographica C, 2001; COD 2011900). The relaxed volume is 0.1% larger. In the measured cell, the relaxed fractional coordinates put every atom within 0.07 Å of its measured place."], "notes_on_the_results": {"notes": ["Relaxed RbCu₂VS₄: space group Ama2, 16 atoms in the primitive cell, 22.73 Å³ per atom, 3.58 g/cm³", "Neighbours: Rb has 9 S at 3.33 to 3.72 Å [2 more S at 4.19 Å]. Cu1 and Cu2 have 4 S at 2.31 to 2.32 Å and 2 V at 2.72 Å [CuS₄ tetrahedron, angles 103 to 119°]. V has 4 S (1 at 2.18, 2 at 2.21 and 1 at 2.25 Å) and 4 Cu at 2.72 Å [VS₄ tetrahedron]. S1 has 1 V at 2.18 Å, 1 Cu at 2.31 Å (V–S–Cu 75°) and 4 Rb (1 at 3.33, 1 at 3.43 and 2 at 3.72 Å). S2 has 1 V at 2.25 Å, 3 Cu at 2.32 Å and 1 Rb at 3.44 Å. S3 has 1 V at 2.21 Å, 2 Cu at 2.31 Å and 2 Rb at 3.47 and 3.63 Å. The shortest Cu–Cu distance is 3.69 Å.", "Formation energy: −0.864 eV per atom, from bcc Rb (space group Im-3m), fcc Cu (space group Fm-3m), bcc V (space group Im-3m) and orthorhombic S₈ (space group Fddd).", "Magnetism: no moments survive from a start with parallel spins.", "Band gap (rVV10): 1.04 eV, indirect, from the zone-boundary point k = (0, 0.5, 0.5) to Γ. The least direct gap is 1.16 eV, at the zone-boundary point k = (0, 0.5, 0.5). Here k is in the reciprocal axes of the conventional cell."]}, "run_times": {"this_calculation": ["VASP, rVV10 single point, 2 runs (16 atoms): 78 s (20 k-points, spin-polarised, light settings) and 81 s (72 k-points) on 32 vCPUs (AMD EPYC).", "The learned potential PET-OMat, finite-difference Hessian to precondition DFT's relaxation (16 atoms): 10 s on 4 vCPUs (AMD EPYC).", "VASP, rVV10 relaxation (16 atoms, 20 k-points, 4 steps): 3.5 min on 32 vCPUs (AMD EPYC).", "VASP, rVV10 single point with band energies (16 atoms, 36 k-points, bands at 80 k-points): 3.3 min on 32 vCPUs (AMD EPYC).", "Together these used 5.0 vCPU-hours."]}}